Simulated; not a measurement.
{"series": "Selective deposition: C₆H₆ [benzene] on each surface", "what_changes": "the surface", "about": "These values are gathered from the members' own records, and the series may have further members that aren't given here. A pair of members is compared in the methods that have both. The methods disagree on it if two put it in opposite orders, each by more than any stated margin, and it's otherwise too close to tell if one is within that margin. Signs are counted likewise. A percentage is null where the mean size is within the margin. Agreement between methods doesn't show that they're right.", "quantities": [{"quantity": "the whole molecule's adsorption energy, in eV", "methods_and_checks": ["Plane-wave PAW DFT on slabs in the DFT code. Learned potentials proposed the structures, r²SCAN+rVV10 converged them, and any other method is a single point on those. Energies have no zero-point terms. The fastest of the searched reactions is taken for each member, by transition-state theory at 250 °C and 10 Pa, so its sort can change along the series. No rate can exceed the gas's collisions with a site. A star marks what is bound to the surface, and an amorphous face is one small patch, whose sites may not be typical. A product can fall back until its by-product leaves, or until a further step uses it up, which is assumed to take a second. An H atom that splits off an arriving molecule on a metal is assumed not to return. This method's transition states missed our check against measurements: r²SCAN+rVV10 put 18 of 19, mostly of small molecules on silicon and metals, lower against the gas than experiments do, and was off by 0.38 eV on average (76% of their mean size, or 3.7 decades in a rate at 250 °C), and rev-vdW-DF2 by 0.30 eV (59%). A second check judged r²SCAN+rVV10's mean errors by pass marks that we fixed beforehand. Its measurements are mostly of small molecules, and its desorptions mostly of weakly bound ones, near 200 K. The 55 free-energy barriers to desorption from metals were 22% off, mostly too high, which passes, but is no better than guessing one value for all (rev-vdW-DF2 was 30% off, mostly too low, and misses). Without Au and Ag r²SCAN+rVV10's error is 32%, which would miss. The 31 on bare oxides and graphite were 18% off, which passes (rev-vdW-DF2 was 29% off, and misses). The 20 prefactors of desorption were 1.5 decades off, mostly too high, which only just passes, but is no better than guessing one value for all. The 16 free-energy barriers to a first reaction on metals were 26% off, mostly too low, which misses (rev-vdW-DF2 was 26% off, mostly too low, and misses). The 14 free-energy barriers to a layer's decomposition on metals were 51% off, mostly too high, which misses, and is no better than guessing one value for all (rev-vdW-DF2 was 50% off, and misses). The worst was four times too high, in a perfect layer that left its fragments no free site, and 3 more layers gave no value. The 10 chances that a precursor reacts at a collision were 4.2 decades off, too high in 8, which misses, and is no better than guessing one value for all (rev-vdW-DF2 was 4.0 decades off, too high in 8, and misses). About half of those references are our estimates from the dose that saturates a face, whereas the calculation is for its best site. The 12 chances that H₂ or CH₄ reacts at a collision with a metal were 1.6 decades off, too high in 12, which passes (rev-vdW-DF2 was 1.0 decades off, too high in 10, and passes). The 43 full layers' densities were 27% off, which misses. On metals the outcome was right for 42 of 43 molecules that react on heating, and 18 of 27 that leave whole, which misses. Another 5 of its slowest cases hadn't ended. No rate was checked for a precursor of Mo, Ru or Hf, on a native oxide, or for any precursor on a layer. These are calculated steps on ideal slabs, and no forecast of whether or where a film grows, even where the methods agree. A rule that we built on such steps called 22 of 50 published cases of selective deposition rightly (44%), where always saying “no selectivity” gets 25."], "members": [{"member": "amorphous Al₂O₃ with 7.2 OH per nm²", "note": "One of the face's protons moved to, or well towards, another atom under the bound molecule. The binding includes that, and no barrier to it was searched for.", "r²SCAN+rVV10": -0.68, "rev-vdW-DF2": -0.58, "optB88-vdW": -0.76, "HSE06-D3(BJ)": -0.81, "ωB97M-V": -0.72}, {"member": "amorphous HfO₂ with 6.7 OH per nm²", "r²SCAN+rVV10": -0.73, "rev-vdW-DF2": -0.59, "optB88-vdW": -0.78, "HSE06-D3(BJ)": -0.89, "ωB97M-V": -0.77}, {"member": "amorphous SiO₂ with 4.1 OH per nm²", "r²SCAN+rVV10": -0.66, "rev-vdW-DF2": -0.61, "optB88-vdW": -0.84, "HSE06-D3(BJ)": -0.78, "ωB97M-V": -0.7}, {"member": "amorphous Si₃N₄ with 4.3 NH₂ and 4.3 NH per nm²", "r²SCAN+rVV10": -0.53, "rev-vdW-DF2": -0.46, "optB88-vdW": -0.6, "HSE06-D3(BJ)": -0.63, "ωB97M-V": -0.59}, {"member": "bare Cu(111)", "r²SCAN+rVV10": -0.79, "rev-vdW-DF2": -0.54, "optB88-vdW": -0.63}, {"member": "bare Mo(110)", "r²SCAN+rVV10": -2.8, "rev-vdW-DF2": -2.51, "optB88-vdW": -2.32}, {"member": "bare Ru(0001)", "r²SCAN+rVV10": -2.77, "rev-vdW-DF2": -2.39, "optB88-vdW": -2.13}, {"member": "bare TiN(100)", "r²SCAN+rVV10": -0.78, "rev-vdW-DF2": -0.64, "optB88-vdW": -0.77}, {"member": "bare W(110)", "r²SCAN+rVV10": -2.93, "rev-vdW-DF2": -2.5, "optB88-vdW": -2.24}, {"member": "methylated amorphous SiO₂ (a model of SiOCH), with 2.8 Si–CH₃ and 1.4 OH per nm²", "r²SCAN+rVV10": -0.58, "rev-vdW-DF2": -0.53, "optB88-vdW": -0.75, "HSE06-D3(BJ)": -0.7, "ωB97M-V": -0.65}], "agreement": {"margin": 0.03, "all methods": {"on_each_member's_sign": {"agree": 10, "disagree": 0}, "on_each_pair's_order": {"agree": 28, "disagree": 7, "too_close_to_tell": 10}}, "rev-vdW-DF2 against r²SCAN+rVV10": {"on_each_member's_sign": {"agree": 10, "disagree": 0}, "on_each_pair's_order": {"agree": 34, "disagree": 3, "too_close_to_tell": 8}, "mean_difference": 0.19, "mean_absolute_difference_as_percent_of_the_mean_size": 14.3, "mean_absolute_difference_in_changes_between_members_as_percent_of_their_mean_size": 15.1}, "optB88-vdW against r²SCAN+rVV10": {"on_each_member's_sign": {"agree": 10, "disagree": 0}, "on_each_pair's_order": {"agree": 28, "disagree": 7, "too_close_to_tell": 10}, "mean_difference": 0.143, "mean_absolute_difference_as_percent_of_the_mean_size": 19.1, "mean_absolute_difference_in_changes_between_members_as_percent_of_their_mean_size": 35.5}, "HSE06-D3(BJ) against r²SCAN+rVV10": {"on_each_member's_sign": {"agree": 5, "disagree": 0}, "on_each_pair's_order": {"agree": 9, "disagree": 0, "too_close_to_tell": 1}, "mean_difference": -0.126, "mean_absolute_difference_as_percent_of_the_mean_size": 19.8, "mean_absolute_difference_in_changes_between_members_as_percent_of_their_mean_size": 26.0}, "ωB97M-V against r²SCAN+rVV10": {"on_each_member's_sign": {"agree": 5, "disagree": 0}, "on_each_pair's_order": {"agree": 9, "disagree": 0, "too_close_to_tell": 1}, "mean_difference": -0.05, "mean_absolute_difference_as_percent_of_the_mean_size": 7.9, "mean_absolute_difference_in_changes_between_members_as_percent_of_their_mean_size": 16.0}}}, {"quantity": "the energy of the fastest reaction's top, from the reactants, in eV", "methods_and_checks": ["Plane-wave PAW DFT on slabs in the DFT code. Learned potentials proposed the structures, r²SCAN+rVV10 converged them, and any other method is a single point on those. Energies have no zero-point terms. The fastest of the searched reactions is taken for each member, by transition-state theory at 250 °C and 10 Pa, so its sort can change along the series. No rate can exceed the gas's collisions with a site. A star marks what is bound to the surface, and an amorphous face is one small patch, whose sites may not be typical. A product can fall back until its by-product leaves, or until a further step uses it up, which is assumed to take a second. An H atom that splits off an arriving molecule on a metal is assumed not to return. This method's transition states missed our check against measurements: r²SCAN+rVV10 put 18 of 19, mostly of small molecules on silicon and metals, lower against the gas than experiments do, and was off by 0.38 eV on average (76% of their mean size, or 3.7 decades in a rate at 250 °C), and rev-vdW-DF2 by 0.30 eV (59%). A second check judged r²SCAN+rVV10's mean errors by pass marks that we fixed beforehand. Its measurements are mostly of small molecules, and its desorptions mostly of weakly bound ones, near 200 K. The 55 free-energy barriers to desorption from metals were 22% off, mostly too high, which passes, but is no better than guessing one value for all (rev-vdW-DF2 was 30% off, mostly too low, and misses). Without Au and Ag r²SCAN+rVV10's error is 32%, which would miss. The 31 on bare oxides and graphite were 18% off, which passes (rev-vdW-DF2 was 29% off, and misses). The 20 prefactors of desorption were 1.5 decades off, mostly too high, which only just passes, but is no better than guessing one value for all. The 16 free-energy barriers to a first reaction on metals were 26% off, mostly too low, which misses (rev-vdW-DF2 was 26% off, mostly too low, and misses). The 14 free-energy barriers to a layer's decomposition on metals were 51% off, mostly too high, which misses, and is no better than guessing one value for all (rev-vdW-DF2 was 50% off, and misses). The worst was four times too high, in a perfect layer that left its fragments no free site, and 3 more layers gave no value. The 10 chances that a precursor reacts at a collision were 4.2 decades off, too high in 8, which misses, and is no better than guessing one value for all (rev-vdW-DF2 was 4.0 decades off, too high in 8, and misses). About half of those references are our estimates from the dose that saturates a face, whereas the calculation is for its best site. The 12 chances that H₂ or CH₄ reacts at a collision with a metal were 1.6 decades off, too high in 12, which passes (rev-vdW-DF2 was 1.0 decades off, too high in 10, and passes). The 43 full layers' densities were 27% off, which misses. On metals the outcome was right for 42 of 43 molecules that react on heating, and 18 of 27 that leave whole, which misses. Another 5 of its slowest cases hadn't ended. No rate was checked for a precursor of Mo, Ru or Hf, on a native oxide, or for any precursor on a layer. These are calculated steps on ideal slabs, and no forecast of whether or where a film grows, even where the methods agree. A rule that we built on such steps called 22 of 50 published cases of selective deposition rightly (44%), where always saying “no selectivity” gets 25."], "members": [{"member": "bare Cu(111)", "note": "C₆H₆ → C₆H₅* + H*, by C–H scission.", "r²SCAN+rVV10": 0.78, "rev-vdW-DF2": 1.12, "optB88-vdW": 1.18}, {"member": "bare Mo(110)", "note": "C₆H₆ → C₆H₅* + H*, by C–H scission.", "r²SCAN+rVV10": -1.87, "rev-vdW-DF2": -1.65, "optB88-vdW": -1.43}, {"member": "bare Ru(0001)", "note": "C₆H₆ → C₆H₅* + H*, by C–H scission.", "r²SCAN+rVV10": -1.9, "rev-vdW-DF2": -1.54, "optB88-vdW": -1.22}, {"member": "bare TiN(100)", "note": "C₆H₆ → C₆H₅* + H*, by C–H scission, on the face's metal atoms. Another reaction is quicker, but mostly turns back (C₆H₆ → C₆H₅* + H*, by C–H scission, with the H going to the face's N).", "r²SCAN+rVV10": 1.09, "rev-vdW-DF2": 1.27, "optB88-vdW": 1.15}, {"member": "bare W(110)", "note": "C₆H₆ → C₆H₅* + H*, by C–H scission.", "r²SCAN+rVV10": -2.02, "rev-vdW-DF2": -1.66, "optB88-vdW": -1.37}], "agreement": {"margin": 0.03, "all methods": {"on_each_member's_sign": {"agree": 5, "disagree": 0}, "on_each_pair's_order": {"agree": 7, "disagree": 1, "too_close_to_tell": 2}}, "rev-vdW-DF2 against r²SCAN+rVV10": {"on_each_member's_sign": {"agree": 5, "disagree": 0}, "on_each_pair's_order": {"agree": 8, "disagree": 0, "too_close_to_tell": 2}, "mean_difference": 0.292, "mean_absolute_difference_as_percent_of_the_mean_size": 19.1, "mean_absolute_difference_in_changes_between_members_as_percent_of_their_mean_size": 5.6}, "optB88-vdW against r²SCAN+rVV10": {"on_each_member's_sign": {"agree": 5, "disagree": 0}, "on_each_pair's_order": {"agree": 7, "disagree": 1, "too_close_to_tell": 2}, "mean_difference": 0.446, "mean_absolute_difference_as_percent_of_the_mean_size": 29.1, "mean_absolute_difference_in_changes_between_members_as_percent_of_their_mean_size": 16.7}}}, {"quantity": "the fastest reaction's barrier from the bound molecule, in eV", "methods_and_checks": ["Plane-wave PAW DFT on slabs in the DFT code. Learned potentials proposed the structures, r²SCAN+rVV10 converged them, and any other method is a single point on those. Energies have no zero-point terms. The fastest of the searched reactions is taken for each member, by transition-state theory at 250 °C and 10 Pa, so its sort can change along the series. No rate can exceed the gas's collisions with a site. A star marks what is bound to the surface, and an amorphous face is one small patch, whose sites may not be typical. A product can fall back until its by-product leaves, or until a further step uses it up, which is assumed to take a second. An H atom that splits off an arriving molecule on a metal is assumed not to return. This method's transition states missed our check against measurements: r²SCAN+rVV10 put 18 of 19, mostly of small molecules on silicon and metals, lower against the gas than experiments do, and was off by 0.38 eV on average (76% of their mean size, or 3.7 decades in a rate at 250 °C), and rev-vdW-DF2 by 0.30 eV (59%). A second check judged r²SCAN+rVV10's mean errors by pass marks that we fixed beforehand. Its measurements are mostly of small molecules, and its desorptions mostly of weakly bound ones, near 200 K. The 55 free-energy barriers to desorption from metals were 22% off, mostly too high, which passes, but is no better than guessing one value for all (rev-vdW-DF2 was 30% off, mostly too low, and misses). Without Au and Ag r²SCAN+rVV10's error is 32%, which would miss. The 31 on bare oxides and graphite were 18% off, which passes (rev-vdW-DF2 was 29% off, and misses). The 20 prefactors of desorption were 1.5 decades off, mostly too high, which only just passes, but is no better than guessing one value for all. The 16 free-energy barriers to a first reaction on metals were 26% off, mostly too low, which misses (rev-vdW-DF2 was 26% off, mostly too low, and misses). The 14 free-energy barriers to a layer's decomposition on metals were 51% off, mostly too high, which misses, and is no better than guessing one value for all (rev-vdW-DF2 was 50% off, and misses). The worst was four times too high, in a perfect layer that left its fragments no free site, and 3 more layers gave no value. The 10 chances that a precursor reacts at a collision were 4.2 decades off, too high in 8, which misses, and is no better than guessing one value for all (rev-vdW-DF2 was 4.0 decades off, too high in 8, and misses). About half of those references are our estimates from the dose that saturates a face, whereas the calculation is for its best site. The 12 chances that H₂ or CH₄ reacts at a collision with a metal were 1.6 decades off, too high in 12, which passes (rev-vdW-DF2 was 1.0 decades off, too high in 10, and passes). The 43 full layers' densities were 27% off, which misses. On metals the outcome was right for 42 of 43 molecules that react on heating, and 18 of 27 that leave whole, which misses. Another 5 of its slowest cases hadn't ended. No rate was checked for a precursor of Mo, Ru or Hf, on a native oxide, or for any precursor on a layer. These are calculated steps on ideal slabs, and no forecast of whether or where a film grows, even where the methods agree. A rule that we built on such steps called 22 of 50 published cases of selective deposition rightly (44%), where always saying “no selectivity” gets 25."], "members": [{"member": "bare Cu(111)", "note": "C₆H₆ → C₆H₅* + H*, by C–H scission.", "r²SCAN+rVV10": 1.57, "rev-vdW-DF2": 1.66, "optB88-vdW": 1.81}, {"member": "bare Mo(110)", "note": "C₆H₆ → C₆H₅* + H*, by C–H scission.", "r²SCAN+rVV10": 0.93, "rev-vdW-DF2": 0.86, "optB88-vdW": 0.89}, {"member": "bare Ru(0001)", "note": "C₆H₆ → C₆H₅* + H*, by C–H scission.", "r²SCAN+rVV10": 0.87, "rev-vdW-DF2": 0.85, "optB88-vdW": 0.91}, {"member": "bare TiN(100)", "note": "C₆H₆ → C₆H₅* + H*, by C–H scission, on the face's metal atoms. Another reaction is quicker, but mostly turns back (C₆H₆ → C₆H₅* + H*, by C–H scission, with the H going to the face's N).", "r²SCAN+rVV10": 1.88, "rev-vdW-DF2": 1.91, "optB88-vdW": 1.93}, {"member": "bare W(110)", "note": "C₆H₆ → C₆H₅* + H*, by C–H scission.", "r²SCAN+rVV10": 0.91, "rev-vdW-DF2": 0.84, "optB88-vdW": 0.87}], "agreement": {"margin": 0.03, "all methods": {"on_each_member's_sign": {"agree": 5, "disagree": 0}, "on_each_pair's_order": {"agree": 7, "disagree": 1, "too_close_to_tell": 2}}, "rev-vdW-DF2 against r²SCAN+rVV10": {"on_each_member's_sign": {"agree": 5, "disagree": 0}, "on_each_pair's_order": {"agree": 7, "disagree": 0, "too_close_to_tell": 3}, "mean_difference": -0.008, "mean_absolute_difference_as_percent_of_the_mean_size": 4.5, "mean_absolute_difference_in_changes_between_members_as_percent_of_their_mean_size": 15.7}, "optB88-vdW against r²SCAN+rVV10": {"on_each_member's_sign": {"agree": 5, "disagree": 0}, "on_each_pair's_order": {"agree": 7, "disagree": 1, "too_close_to_tell": 2}, "mean_difference": 0.05, "mean_absolute_difference_as_percent_of_the_mean_size": 6.7, "mean_absolute_difference_in_changes_between_members_as_percent_of_their_mean_size": 24.3}}}, {"quantity": "the fastest reaction's effective free-energy barrier G at 250 °C and 10 Pa, in eV, such that its rate for a site is (kT/h) exp(−G/kT)", "methods_and_checks": ["Plane-wave PAW DFT on slabs in the DFT code. Learned potentials proposed the structures, r²SCAN+rVV10 converged them, and any other method is a single point on those. Energies have no zero-point terms. The fastest of the searched reactions is taken for each member, by transition-state theory at 250 °C and 10 Pa, so its sort can change along the series. No rate can exceed the gas's collisions with a site. A star marks what is bound to the surface, and an amorphous face is one small patch, whose sites may not be typical. A product can fall back until its by-product leaves, or until a further step uses it up, which is assumed to take a second. An H atom that splits off an arriving molecule on a metal is assumed not to return. This method's transition states missed our check against measurements: r²SCAN+rVV10 put 18 of 19, mostly of small molecules on silicon and metals, lower against the gas than experiments do, and was off by 0.38 eV on average (76% of their mean size, or 3.7 decades in a rate at 250 °C), and rev-vdW-DF2 by 0.30 eV (59%). A second check judged r²SCAN+rVV10's mean errors by pass marks that we fixed beforehand. Its measurements are mostly of small molecules, and its desorptions mostly of weakly bound ones, near 200 K. The 55 free-energy barriers to desorption from metals were 22% off, mostly too high, which passes, but is no better than guessing one value for all (rev-vdW-DF2 was 30% off, mostly too low, and misses). Without Au and Ag r²SCAN+rVV10's error is 32%, which would miss. The 31 on bare oxides and graphite were 18% off, which passes (rev-vdW-DF2 was 29% off, and misses). The 20 prefactors of desorption were 1.5 decades off, mostly too high, which only just passes, but is no better than guessing one value for all. The 16 free-energy barriers to a first reaction on metals were 26% off, mostly too low, which misses (rev-vdW-DF2 was 26% off, mostly too low, and misses). The 14 free-energy barriers to a layer's decomposition on metals were 51% off, mostly too high, which misses, and is no better than guessing one value for all (rev-vdW-DF2 was 50% off, and misses). The worst was four times too high, in a perfect layer that left its fragments no free site, and 3 more layers gave no value. The 10 chances that a precursor reacts at a collision were 4.2 decades off, too high in 8, which misses, and is no better than guessing one value for all (rev-vdW-DF2 was 4.0 decades off, too high in 8, and misses). About half of those references are our estimates from the dose that saturates a face, whereas the calculation is for its best site. The 12 chances that H₂ or CH₄ reacts at a collision with a metal were 1.6 decades off, too high in 12, which passes (rev-vdW-DF2 was 1.0 decades off, too high in 10, and passes). The 43 full layers' densities were 27% off, which misses. On metals the outcome was right for 42 of 43 molecules that react on heating, and 18 of 27 that leave whole, which misses. Another 5 of its slowest cases hadn't ended. No rate was checked for a precursor of Mo, Ru or Hf, on a native oxide, or for any precursor on a layer. These are calculated steps on ideal slabs, and no forecast of whether or where a film grows, even where the methods agree. A rule that we built on such steps called 22 of 50 published cases of selective deposition rightly (44%), where always saying “no selectivity” gets 25."], "members": [{"member": "bare Cu(111)", "note": "C₆H₆ → C₆H₅* + H*, by C–H scission. In r²SCAN+rVV10 that rate is 10^-4.6 s⁻¹. By r²SCAN+rVV10 at 250 °C its H could return within a second, so its rate holds only if that H is carried off.", "r²SCAN+rVV10": 1.83, "rev-vdW-DF2": 2.17, "optB88-vdW": 2.23}, {"member": "bare Mo(110)", "note": "C₆H₆ → C₆H₅* + H*, by C–H scission. In r²SCAN+rVV10 that rate is 10^4.4 s⁻¹. By r²SCAN+rVV10 at 250 °C its H could return within a second, so its rate holds only if that H is carried off. Even unreacted, the molecule stays bound for over a second.", "r²SCAN+rVV10": 0.9, "rev-vdW-DF2": 0.9, "optB88-vdW": 0.9}, {"member": "bare Ru(0001)", "note": "C₆H₆ → C₆H₅* + H*, by C–H scission. In r²SCAN+rVV10 that rate is 10^4.4 s⁻¹. By r²SCAN+rVV10 at 250 °C its H could return within a second, so its rate holds only if that H is carried off. Even unreacted, the molecule stays bound for over a second.", "r²SCAN+rVV10": 0.9, "rev-vdW-DF2": 0.9, "optB88-vdW": 0.9}, {"member": "bare TiN(100)", "note": "C₆H₆ → C₆H₅* + H*, by C–H scission, on the face's metal atoms. Another reaction is quicker, but mostly turns back (C₆H₆ → C₆H₅* + H*, by C–H scission, with the H going to the face's N). No value is given, since a reaction is crossed far faster than any lasts, so that the rate would rest on what happens next."}, {"member": "bare W(110)", "note": "C₆H₆ → C₆H₅* + H*, by C–H scission. In r²SCAN+rVV10 that rate is 10^4.4 s⁻¹. By r²SCAN+rVV10 at 250 °C its H could return within a second, so its rate holds only if that H is carried off. Even unreacted, the molecule stays bound for over a second.", "r²SCAN+rVV10": 0.9, "rev-vdW-DF2": 0.9, "optB88-vdW": 0.9}], "agreement": {"margin": 0.05, "all methods": {"on_each_member's_sign": {"agree": 4, "disagree": 0}, "on_each_pair's_order": {"agree": 3, "disagree": 0, "too_close_to_tell": 3}}, "rev-vdW-DF2 against r²SCAN+rVV10": {"on_each_member's_sign": {"agree": 4, "disagree": 0}, "on_each_pair's_order": {"agree": 3, "disagree": 0, "too_close_to_tell": 3}, "mean_difference": 0.085, "mean_absolute_difference_as_percent_of_the_mean_size": 7.5, "mean_absolute_difference_in_changes_between_members_as_percent_of_their_mean_size": 36.6}, "optB88-vdW against r²SCAN+rVV10": {"on_each_member's_sign": {"agree": 4, "disagree": 0}, "on_each_pair's_order": {"agree": 3, "disagree": 0, "too_close_to_tell": 3}, "mean_difference": 0.1, "mean_absolute_difference_as_percent_of_the_mean_size": 8.8, "mean_absolute_difference_in_changes_between_members_as_percent_of_their_mean_size": 43.0}}}]}